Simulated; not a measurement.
{"material": "amorphous SiO₂/largely crystalline HfO₂ with an oxide layer of 75% Yb and 25% Be", "family": "dipole layers between amorphous silica and largely crystalline hafnia", "design": {"dopant": "Be", "codopant": "Yb", "share": 75}, "added_cations_1e14_per_cm2": {"Be": 1.81, "Yb": 5.44}, "method": "Learned potentials made this structure. NEP89 quenched the two films, and PET-MAD relaxed them, and then, with every mass set to 25 u, melted the middle of the stack at 5000 K, held it at 3200 K for 4.5 ps, cooled it to 1400 K in 9 ps and then to 100 K, and relaxed it. r²SCAN in VASP at 420 eV (PAW, Γ point, dipole correction) then relaxed it for up to 12 steps, towards 0.12 eV/Å. Atoms tagged 0 stayed where the potentials put them, and those tagged 2 moved as one body. A threshold shift is the vacuum step of a blank, which is the same stack with a layer of HfO₂, less this stack's. The learned potential is poor for open 4f shells, so it melted Lu in place of Yb, and only the DFT relaxation tells the two apart. There Yb is trivalent, with its 4f electrons held in the core, so their levels are left out of the gap. Our DFT code has no PAW file of Eu, Gd or Yb with 4f in the core, so VASP calculated these cells. The undoped ones are our DFT code's.", "check_against_measurements": "This method missed its check: for six elements, differences between mean shifts were 0.32 V off, where 0.25 was allowed and predicting no change gives 0.44. That supports a large change's direction, and not its size. The other quantities are unchecked. No measured shift was compared for Be. No measured shift was compared for Yb.", "limits": "There is no silicon channel, gate metal or fixed charge, and the layer was put at the interface by hand. The potentials have no explicit long-range electrostatics. PET-MAD's energies favour large dipoles more than r²SCAN's do, so it probably exaggerates differences between layers. The slab's free faces can set its gap. The melt's height is fixed by an assumed volume for each oxide, which the added thickness mostly repeats.", "note": "This is one small glass. Its step scatters from glass to glass by 0.6 to 1.2 V, depending on the layer, so only the mean of many is a prediction. A state's shares are of its weight inside VASP's PAW spheres, and another division would give other shares.", "zero_of_the_shifts": "The blank only adds HfO₂ to HfO₂, which should shift nothing, yet its vacuum step lies 0.26 ± 0.05 V from that of the stack with no layer, for an unknown cause. So the zero of these shifts is unsure by about that much, and those from the blank were mostly more negative than the measured ones.", "threshold_shift_of_all_cells_V": {"mean": -0.31, "standard_error": 0.082, "cells": 125, "mean_from_the_stack_with_no_layer": -0.051}, "r2SCAN": {"vacuum_step_hafnia_less_silica_eV": -1.804, "slab_gap_eV": 3.821, "highest_filled_state_shares": {"Si": 0.0, "O": 0.93, "Hf": 0.01, "Yb": 0.05, "Be": 0.0}, "lowest_empty_state_shares": {"Si": 0.0, "O": 0.13, "Hf": 0.86, "Yb": 0.01, "Be": 0.0}, "threshold_shift_V": 0.188, "largest_force_left_eV_per_angstrom": 0.167, "dopants": {"Be": {"effective_coordination_number": 3.44, "oxygen_bond_angstrom": 1.566, "share_of_its_oxygens_on_Si": 0.43, "share_of_its_oxygens_on_Hf": 0.57}, "Yb": {"effective_coordination_number": 4.95, "oxygen_bond_angstrom": 2.177, "share_of_its_oxygens_on_Si": 0.57, "share_of_its_oxygens_on_Hf": 0.57}}, "Si_O_Si_bridges": 38, "oxygens_on_one_Si": 20, "O_O_bonds": 0}, "structure_from_the_learned_potentials": {"cell_angstrom": [10.5, 10.5, 29.0], "elements": "Si O Si O O O O O O Si O O O O Si Si O Si O Si O O O O Si O Si Si O O Si O O Si Si Si O O O Si O Si O O O Si Si Si Si O O O O O O O O O O O Si Si O O Si O O Si O O O O Hf O O O O O O O O O O O Hf Hf Hf O Hf O O O O O Hf Hf O O Hf O Hf O O O Hf O O O O Hf Hf O O Hf O O O O Hf Hf O O Hf Hf O O Hf O O Hf O O O Hf Hf O O O Hf O Hf O Hf O Yb O O Yb O Be O O O O Yb Yb O O Yb Be O Yb O", "tags": "1110101011001010111000011000011000001001101011011110011011100010000111001111212221121112122211122121222212112221222121112112111221111221122122221111111111111111111", "positions_angstrom": [[9.104, 10.297, 16.446], [10.289, 0.91, 10.375], [4.219, 1.835, 14.054], [9.895, 1.526, 6.35], [2.54, 4.05, 12.506], [2.95, 8.216, 5.627], [5.185, 0.662, 14.58], [3.954, 6.67, 9.052], [0.17, 6.232, 14.734], [9.501, 2.657, 13.469], [7.539, 0.433, 5.581], [5.524, 9.154, 5.552], [0.984, 6.777, 12.197], [8.316, 4.594, 7.993], [6.848, 8.022, 10.275], [4.426, 3.384, 8.875], [2.803, 1.657, 14.859], [7.132, 5.0, 9.053], [1.991, 2.08, 10.711], [0.412, 2.685, 6.892], [1.203, 8.597, 7.539], [1.874, 0.763, 8.517], [1.94, 2.366, 6.476], [7.03, 6.638, 9.364], [7.322, 6.901, 13.242], [10.326, 4.081, 6.328], [7.068, 9.426, 6.023], [8.041, 10.284, 8.622], [0.317, 2.795, 8.521], [5.348, 8.556, 10.174], [3.241, 8.245, 14.481], [9.375, 7.399, 7.573], [2.1, 6.208, 7.122], [9.219, 7.242, 5.955], [4.06, 9.236, 6.282], [2.875, 1.327, 7.327], [9.696, 1.148, 13.04], [3.12, 4.274, 8.547], [8.546, 5.795, 5.63], [8.615, 4.748, 11.54], [7.575, 10.226, 15.915], [1.636, 7.568, 6.349], [6.988, 7.619, 11.851], [5.764, 4.244, 8.522], [7.498, 4.294, 10.472], [3.133, 2.893, 11.557], [8.265, 1.59, 6.458], [4.037, 8.285, 9.287], [0.443, 6.64, 10.662], [4.345, 3.182, 10.502], [7.743, 9.408, 10.014], [0.289, 7.352, 5.422], [3.415, 0.221, 6.283], [9.52, 5.857, 10.813], [2.823, 8.945, 10.052], [9.588, 9.929, 8.286], [6.319, 6.512, 14.487], [3.807, 8.553, 19.402], [8.191, 2.926, 14.328], [7.849, 1.303, 8.037], [10.303, 8.498, 8.336], [2.657, 5.803, 8.596], [1.478, 5.862, 9.707], [7.112, 9.356, 7.655], [8.732, 4.411, 6.449], [4.313, 8.902, 7.833], [8.168, 8.371, 5.421], [0.899, 1.646, 9.527], [3.714, 1.594, 12.464], [0.016, 8.008, 9.878], [4.19, 2.051, 7.973], [7.878, 3.098, 5.956], [1.21, 8.36, 17.03], [4.4, 8.651, 15.64], [2.608, 6.947, 17.344], [7.658, 2.687, 18.86], [0.782, 4.279, 23.578], [5.122, 4.478, 16.652], [4.284, 4.28, 23.578], [0.783, 9.528, 23.578], [9.535, 1.87, 21.569], [4.154, 0.639, 19.914], [0.762, 5.806, 19.856], [7.783, 9.527, 23.578], [5.629, 10.307, 16.287], [0.93, 4.71, 17.91], [5.765, 7.904, 19.503], [4.285, 9.528, 23.578], [2.688, 6.759, 19.435], [6.034, 9.845, 21.758], [6.032, 1.872, 21.569], [9.535, 9.845, 21.758], [7.742, 0.507, 20.026], [2.177, 10.015, 17.4], [1.632, 5.068, 14.079], [2.533, 8.378, 23.149], [4.28, 7.088, 23.516], [10.229, 6.46, 17.6], [9.534, 3.128, 23.151], [0.724, 9.79, 12.272], [4.284, 5.713, 22.048], [7.786, 4.278, 23.579], [7.786, 7.086, 23.519], [4.285, 1.838, 23.525], [9.512, 7.088, 19.496], [2.533, 4.597, 21.76], [10.266, 3.222, 18.338], [5.99, 6.924, 17.848], [9.534, 4.592, 21.756], [6.034, 3.128, 23.152], [9.534, 8.377, 23.149], [3.517, 8.916, 13.09], [0.784, 7.086, 23.522], [4.285, 0.466, 22.053], [2.528, 7.124, 21.564], [4.515, 6.17, 19.958], [0.784, 1.837, 23.524], [0.356, 3.258, 14.288], [3.903, 3.261, 17.685], [1.236, 2.127, 15.851], [2.536, 1.875, 21.57], [2.765, 4.719, 18.639], [9.425, 1.726, 19.364], [2.534, 3.13, 23.153], [9.0, 0.1, 18.057], [6.196, 9.852, 18.391], [2.431, 10.199, 19.322], [6.035, 4.595, 21.76], [6.035, 7.121, 21.566], [5.97, 1.464, 19.315], [8.04, 5.77, 19.812], [1.729, 8.63, 15.017], [5.112, 1.486, 17.329], [7.785, 0.463, 22.051], [0.783, 5.715, 22.049], [5.145, 3.323, 19.188], [1.066, 8.363, 19.147], [7.784, 1.836, 23.52], [0.785, 0.465, 22.052], [2.163, 2.262, 17.604], [7.786, 5.712, 22.049], [9.537, 7.12, 21.567], [6.034, 8.378, 23.148], [2.535, 9.849, 21.761], [6.673, 4.199, 14.773], [10.209, 0.837, 15.912], [0.708, 0.626, 19.902], [2.667, 10.132, 11.682], [7.991, 8.378, 19.376], [10.288, 0.464, 11.844], [3.169, 6.557, 14.509], [1.78, 4.299, 16.025], [9.748, 8.769, 16.298], [4.881, 3.269, 14.169], [0.152, 8.217, 13.517], [8.9, 6.654, 15.843], [7.818, 5.004, 16.49], [8.567, 7.703, 13.904], [4.672, 6.512, 16.225], [7.783, 9.846, 18.903], [9.542, 3.586, 12.104], [6.837, 4.658, 18.36], [7.79, 5.348, 12.86]]}, "structure_after_r2SCAN": {"cell_angstrom": [10.5, 10.5, 29.0], "elements": "Si O Si O O O O O O Si O O O O Si Si O Si O Si O O O O Si O Si Si O O Si O O Si Si Si O O O Si O Si O O O Si Si Si Si O O O O O O O O O O O Si Si O O Si O O Si O O O O Hf O O O O O O O O O O O Hf Hf Hf O Hf O O O O O Hf Hf O O Hf O Hf O O O Hf O O O O Hf Hf O O Hf O O O O Hf Hf O O Hf Hf O O Hf O O Hf O O O Hf Hf O O O Hf O Hf O Hf O Yb O O Yb O Be O O O O Yb Yb O O Yb Be O Yb O", "tags": "1110101011001010111000011000011000001001101011011110011011100010000111001111212221121112122211122121222212112221222121112112111221111221122122221111111111111111111", "positions_angstrom": [[9.438, 10.37, 16.195], [10.332, 0.884, 10.364], [4.473, 1.847, 13.897], [9.895, 1.526, 6.35], [2.681, 4.108, 12.427], [2.95, 8.216, 5.627], [5.434, 0.653, 14.389], [3.954, 6.67, 9.052], [0.369, 6.365, 14.672], [9.659, 2.624, 13.377], [7.539, 0.433, 5.581], [5.524, 9.154, 5.552], [1.069, 6.788, 12.203], [8.316, 4.594, 7.993], [6.85, 8.028, 10.24], [4.426, 3.384, 8.875], [3.11, 1.736, 14.788], [7.123, 5.014, 9.032], [2.019, 2.122, 10.692], [0.412, 2.685, 6.892], [1.203, 8.597, 7.539], [1.874, 0.763, 8.517], [1.94, 2.366, 6.476], [7.024, 6.658, 9.308], [7.457, 6.902, 13.178], [10.326, 4.081, 6.328], [7.068, 9.426, 6.023], [8.041, 10.284, 8.622], [0.317, 2.795, 8.521], [5.345, 8.564, 10.173], [3.546, 8.292, 14.294], [9.375, 7.399, 7.573], [2.1, 6.208, 7.122], [9.219, 7.242, 5.955], [4.06, 9.236, 6.282], [2.875, 1.327, 7.327], [9.815, 1.092, 13.001], [3.12, 4.274, 8.547], [8.546, 5.795, 5.63], [8.681, 4.715, 11.49], [7.9, 10.28, 15.688], [1.636, 7.568, 6.349], [7.039, 7.571, 11.795], [5.764, 4.244, 8.522], [7.505, 4.337, 10.462], [3.197, 2.903, 11.509], [8.265, 1.59, 6.458], [4.044, 8.27, 9.274], [0.488, 6.665, 10.669], [4.416, 3.174, 10.478], [7.732, 9.43, 10.015], [0.289, 7.352, 5.422], [3.415, 0.221, 6.283], [9.588, 5.854, 10.83], [2.795, 8.891, 10.009], [9.588, 9.929, 8.286], [6.463, 6.516, 14.421], [4.22, 8.551, 19.146], [8.395, 2.885, 14.307], [7.849, 1.303, 8.037], [10.303, 8.498, 8.336], [2.657, 5.803, 8.596], [1.498, 5.866, 9.715], [7.112, 9.356, 7.655], [8.732, 4.411, 6.449], [4.313, 8.902, 7.833], [8.168, 8.371, 5.421], [0.916, 1.656, 9.524], [3.823, 1.607, 12.373], [0.021, 8.016, 9.883], [4.19, 2.051, 7.973], [7.878, 3.098, 5.956], [1.538, 8.409, 16.841], [4.722, 8.662, 15.45], [2.939, 7.01, 17.134], [8.02, 2.677, 18.638], [1.201, 4.295, 23.326], [5.441, 4.477, 16.472], [4.703, 4.296, 23.326], [1.202, 9.545, 23.326], [9.954, 1.886, 21.316], [4.562, 0.624, 19.686], [1.176, 5.834, 19.628], [8.203, 9.544, 23.325], [5.954, 10.316, 16.059], [1.306, 4.721, 17.727], [6.177, 7.924, 19.244], [4.704, 9.544, 23.326], [3.101, 6.775, 19.196], [6.454, 9.861, 21.506], [6.451, 1.888, 21.317], [9.954, 9.861, 21.505], [8.145, 0.503, 19.793], [2.533, 10.046, 17.223], [1.801, 5.256, 13.876], [2.952, 8.394, 22.897], [4.7, 7.104, 23.264], [10.569, 6.517, 17.417], [9.954, 3.144, 22.899], [0.901, 9.799, 12.226], [4.703, 5.729, 21.796], [8.205, 4.295, 23.327], [8.205, 7.102, 23.266], [4.704, 1.854, 23.273], [9.902, 7.108, 19.28], [2.953, 4.613, 21.508], [10.594, 3.279, 18.186], [6.384, 6.951, 17.594], [9.954, 4.608, 21.504], [6.453, 3.144, 22.9], [9.954, 8.393, 22.897], [3.804, 8.979, 12.908], [1.203, 7.102, 23.27], [4.704, 0.482, 21.8], [2.947, 7.14, 21.312], [4.937, 6.18, 19.71], [1.204, 1.854, 23.272], [0.542, 3.305, 14.072], [4.267, 3.236, 17.491], [1.489, 2.282, 15.625], [2.955, 1.892, 21.318], [3.18, 4.79, 18.359], [9.816, 1.724, 19.128], [2.953, 3.146, 22.901], [9.38, 0.108, 17.819], [6.588, 9.871, 18.158], [2.824, 10.17, 19.129], [6.454, 4.612, 21.508], [6.454, 7.137, 21.314], [6.364, 1.453, 19.076], [8.423, 5.795, 19.595], [2.055, 8.696, 14.868], [5.448, 1.481, 17.106], [8.204, 0.479, 21.799], [1.203, 5.731, 21.796], [5.51, 3.295, 18.985], [1.467, 8.38, 18.958], [8.203, 1.852, 23.268], [1.205, 0.481, 21.8], [2.42, 2.474, 17.382], [8.205, 5.728, 21.797], [9.956, 7.137, 21.314], [6.453, 8.394, 22.896], [2.954, 9.865, 21.509], [6.912, 4.201, 14.666], [10.519, 0.956, 15.714], [1.106, 0.634, 19.673], [2.813, 10.17, 11.572], [8.395, 8.388, 19.104], [10.408, 0.422, 11.806], [3.415, 6.606, 14.314], [1.944, 4.424, 15.781], [10.113, 8.856, 15.979], [5.18, 3.261, 13.958], [0.291, 8.336, 13.554], [9.109, 6.713, 15.775], [8.129, 5.0, 16.348], [8.697, 7.716, 13.819], [4.923, 6.525, 16.068], [8.175, 9.864, 18.658], [9.563, 3.489, 11.974], [7.175, 4.644, 18.197], [7.941, 5.331, 12.854]]}, "run_times": ["melt and quench of 2 cells with the learned potential PET-MAD, 64 runs (163 atoms): 3,358 to 9,322 s each on 4 vCPUs (AMD EPYC).", "r²SCAN relaxation in VASP, 128 runs (163 atoms): 1,114 to 22,033 s each on 16 vCPUs (AMD EPYC, Intel Xeon).", "HSE06 single point in VASP, 4 runs (163 atoms): 1,211 to 2,397 s each on 16 vCPUs (AMD EPYC, Intel Xeon)."]}